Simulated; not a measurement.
{"formula": "CsAlMo2O8", "space_group": "P-3m1", "property": "Seebeck coefficient against doping and temperature", "of": {"carriers": "holes"}, "method": {"name": "Boltzmann equation at a constant relaxation time, on HSE06's bands with spin–orbit coupling, as our own script fitted them to its levels and r²SCAN's", "program": "The DFT code and BoltzTraP2 26.3.1", "known_error": "In our only tests with gaps over 1 eV in r²SCAN, on three oxides and TiCoSb, whose gaps reach 2.2 eV, it fell short of all 14 measured coefficients, typically by a third. Our checks add no k-points between the lines that a note describes, so a value can occasionally be off by several times what they show, above all where many bands cross near an edge, as in a supercell."}, "notes": ["Each mass is that of one parabolic band with as many holes and the same conductivity or Seebeck coefficient.", "While one sign of carrier conducts, the coefficient depends on how the relaxation time changes with energy, and not on its length. The second set of values has scattering in proportion to the density of states, which in doped crystals missed measurements by more, nearly always falling short, and sometimes had the wrong sign.", "Doping only moves the Fermi level in the static crystal's bands, which is crude at 10²¹ per cm³. Phonon drag and polarons are left out, and whether the crystal can be so doped or so heated isn't calculated.", "The remaining notes are on the crystal's structure and ground state.", "In a wide-gap oxide of Ti, V, Nb, Ta, Mo or W, the gap in r²SCAN is typically 0 to 15% below the measured edge of absorption, by our tests."], "caution": "Some of these results are doubtful; see the notes after them.", "values": {"net_doping_per_cm3": [1e+18, 1e+19, 1e+20, 1e+21], "seebeck_coefficient_microvolt_per_K": {"300 K": [650, 451, 252, 84], "600 K": [742, 544, 347, 170], "900 K": [811, 612, 415, 228]}, "seebeck_coefficient_with_scattering_by_density_of_states_microvolt_per_K": {"300 K": [634, 436, 233, 15], "600 K": [683, 485, 286, 89], "900 K": [739, 540, 342, 151]}, "seebeck_coefficient_by_axis_microvolt_per_K": {"a": {"300 K": [648, 449, 250, 76], "600 K": [736, 538, 341, 163], "900 K": [806, 608, 410, 224]}, "c": {"300 K": [null, null, null, 276], "600 K": [888, 689, 487, 262], "900 K": [877, 679, 479, 272]}}, "conductivity_over_relaxation_time_1e18_per_ohm_m_s": {"300 K": [0.01, 0.1, 1.0, 8.1], "600 K": [0.0074, 0.074, 0.73, 6.1], "900 K": [0.0055, 0.055, 0.54, 4.9]}, "conductivity_over_relaxation_time_by_axis_1e18_per_ohm_m_s": {"a": {"300 K": [0.015, 0.15, 1.5, 12], "600 K": [0.011, 0.11, 1.0, 8.6], "900 K": [0.0076, 0.076, 0.75, 6.7]}, "c": {"300 K": [null, null, null, 0.97], "600 K": [0.00093, 0.0093, 0.097, 1.3], "900 K": [0.0011, 0.011, 0.11, 1.2]}}, "fermi_level_below_the_valence_band_top_eV": {"300 K": [-0.15, -0.09, -0.02, 0.08], "600 K": [-0.34, -0.22, -0.1, 0.04], "900 K": [-0.57, -0.39, -0.21, -0.02]}, "conductivity_mass_in_electron_masses": {"300 K": [2.8, 2.8, 2.8, 3.5], "600 K": [3.8, 3.8, 3.9, 4.6], "900 K": [5.2, 5.2, 5.2, 5.8]}, "seebeck_mass_in_electron_masses": {"300 K": [3.4, 3.3, 3.2, 2.9], "600 K": [3.4, 3.4, 3.4, 3.7], "900 K": [3.9, 3.9, 3.9, 4.1]}, "highest_power_factor_over_relaxation_time_1e10_W_per_m_K2_s": {"300 K": 7.4, "600 K": 18, "900 K": 25}, "doping_at_that_power_factor_per_cm3": {"300 K": 3e+20, "600 K": 1e+21, "900 K": 1e+21}, "seebeck_coefficient_at_that_power_factor_microvolt_per_K": {"300 K": 173, "600 K": 170, "900 K": 228}, "gap_of_these_bands_eV": 5.42}, "structure": {"cell": {"a": 5.579, "c": 8.07}, "sites": [["Cs", "1a", 0, 0, 0], ["Al", "1b", 0, 0, 0.5], ["Mo", "2d", "1/3", "2/3", 0.2957], ["O", "2d", "1/3", "2/3", 0.0821], ["O", "6i", 0.1584, 0.8416, 0.3629]], "relaxed_in": "r²SCAN", "starting_structure": "a measured one from the Crystallography Open Database"}, "ground_state": {"method": "r²SCAN", "program": "dft", "energy_above_hull_meV_per_atom": 0, "magnetic_order": "none"}, "notes_on_the_results": {"notes": ["The bands are r²SCAN's, corrected by a fit to HSE06's own levels at 35 k-points. Near the edges the fit misses a point that is left out of it by about 2 meV, on average.", "The bands have a gap of 5.42 eV, against a gap of 4.36 eV in r²SCAN with spin–orbit coupling.", "Within 0.3 eV of their top, the valence bands have maxima at Γ (one valley), at M (3 valleys, 0.12 eV lower), at A (one valley, 0.20 eV lower), at A (one valley, 0.22 eV lower) and further off at other points. Valleys with a barrier of under 15 meV between them count as one. Where two bands cross, the interpolation can make the crossing look like a valley.", "The sums count the calculated bands' states within 1.2 eV of the band edges, with BoltzTraP2's limit on the Fermi function's argument (fd._FD_XMAX) set to 60. For the second set, our script finds the mean squared velocity at each energy in bins of 0.005 meV, on up to eight randomly shifted k-meshes.", "BoltzTraP2 interpolated the bands from 128 k-points that symmetry leaves distinct, and misses further points near the edges by about 1 meV. The crystal's lattice planes lie up to 8.1 Å apart, so each k-point near a band edge was put on a line of 20 across the zone, at right angles to those planes. As a check, the sums were repeated with lines of half as many, and with a Fourier series that is smoother from one line to the next, each time with other random shifts. That changes the given tables of Seebeck coefficients and conductivities by 3% or less, with a coefficient's size taken as at least 86 μV/K and at most 500. The values along an axis are null wherever it conducts under 2% as well as the best, since the fit's errors of a few meV can exceed the bands' own dispersion along it.", "The values without an axis are for grains of all orientations side by side. It can conduct under 5% as well along c as it does at best, so the coefficient there is of little use.", "The highest power factor is sought among the dopings of 10¹⁷ to 10²¹ per cm³ that give the coefficient the carriers' own sign, and leave the Fermi level within 0.5 eV of the gap. At 600 and 900 K it is still rising at one of those limits."]}, "run_times": {"this_property": ["r²SCAN+SOC single point with band energies, 4 runs (12 atoms, 48 k-points): from 7 s (bands at 6 k-points) to 14 s (bands at 24 k-points) on 16 vCPUs (AMD EPYC), summing to 41 s.", "Gaussian-process model of a hybrid's correction to the bands, 3 runs: 1 to 2 s each on 4 vCPUs, summing to 5 s.", "HSE06+SOC single point with band energies, 2 runs (12 atoms, 18 k-points, light settings): 50 s (bands at 4 k-points) and 2.3 min (bands at 25 k-points) on 16 vCPUs (AMD EPYC).", "r²SCAN+SOC single point with band energies (12 atoms, 48 k-points, bands at 95 k-points): 29 s on 16 vCPUs (Intel Xeon).", "BoltzTraP2, band interpolation and Boltzmann transport, 3 runs (12 atoms, 12 bands): from 28 s (68 irreducible k-points) to 32 s (128 irreducible k-points) on 4 vCPUs (AMD EPYC), summing to 92 s.", "BoltzTraP2, band interpolation and search for valleys (12 atoms, 12 bands, 39 irreducible k-points): 3 s on 4 vCPUs (AMD EPYC).", "Together these used 76 vCPU-minutes."]}}